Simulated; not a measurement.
{"formula": "KSn2Cl5", "space_group": "I4/mcm", "property": "orbital make-up of the electronic states", "method": {"name": "r²SCAN+rVV10, with Löwdin's projections of the states", "program": "our DFT code", "known_error": "In our tests on 61 crystals, our DFT code and VASP agreed within 0.05 eV on a centre and 1 point on a share nine times in ten, but another choice of orbitals often changes a share by 10 to 60% of itself, and typically moves a centre by 0.1 eV, or by 0.3 for an early metal's d and 0.7 for a metal's p."}, "notes": ["Our DFT code projects the states on free atoms' orbitals, made orthogonal by Löwdin's method, and our own script averages over energy, so counts and shares are approximate.", "A shell's centre is the mean energy of the middle 80% of its filled states, over all its element's atoms, and its marks are the means around their 10% and 90% points. Its count includes its share of the bonds, so a formally empty shell has one too.", "Energies are from the valence-band top, and states are counted down to −17 eV. A shell may have gaps between its marks, so its centre is a mean and needn't be a level. Weight in a distant band can pull a mark far out, and the centre too.", "The shares of the highest filled and the lowest empty state are means over any states that are degenerate with them. Those within 0.3 eV can differ, since a flatter band nearby can outweigh that state.", "The rest of the states lies in shells that aren't named, such as most elements' outer s, or in no orbital, as between the atoms. Most metals' empty p shells aren't projected on, so their neighbours' counts and shares take in part of that weight.", "These states are calculated without spin–orbit coupling, which would split Sn 5p.", "The remaining notes are on the crystal's structure and ground state.", "The gap of a halide in r²SCAN+rVV10 is typically 25 to 35% too narrow, by our tests."], "structure": {"cell": {"a": 7.92, "c": 13.712}, "sites": [["K", "4a", 0, 0, 0.25], ["Sn", "8h", 0.1723, 0.6723, 0], ["Cl", "4c", 0, 0, 0], ["Cl", "16l", 0.168, 0.668, 0.3626]], "relaxed_in": "r²SCAN+rVV10", "starting_structure": "a calculated one from the Materials Project"}, "values": {"filled_shells": {"K 3p": {"electrons_per_atom": 6.0, "centre_eV": -12.2, "lower_mark_eV": -12.2, "upper_mark_eV": -12.2}, "Sn 5s": {"electrons_per_atom": 1.9, "centre_eV": -4.31, "lower_mark_eV": -7.4, "upper_mark_eV": -0.2}, "Sn 5p": {"electrons_per_atom": 1.4, "centre_eV": null, "lower_mark_eV": null, "upper_mark_eV": -1.2}, "Cl 3p": {"electrons_per_atom": 5.5, "centre_eV": -2.29, "lower_mark_eV": -4.2, "upper_mark_eV": -1.0}}, "shares_within_0.3_eV_of_the_valence_band_top_percent": {"Cl 3p": 62, "Sn 5s": 30, "Sn 5p": 7, "the rest": 1}, "shares_within_0.3_eV_of_the_conduction_band_bottom_percent": {"Sn 5p": 86, "Cl 3p": 7, "the rest": 7}, "shares_of_the_highest_filled_state_percent": {"Cl 3p": 64, "Sn 5s": 29, "Sn 5p": 6, "the rest": 1}, "shares_of_the_lowest_empty_state_percent": {"Sn 5p": 96, "the rest": 4}}, "ground_state": {"method": "r²SCAN+rVV10", "program": "our DFT code", "energy_above_hull_meV_per_atom": 0, "magnetic_order": "none"}, "notes_on_the_results": {"notes": ["Part of Sn 5p lies far down, among the s bands, which pull its lower mark down to −14.7 eV, and can pull its centre too, which comes out at −4.74 eV, so neither is given as a value.", "The highest energy at which K 3p holds most of the states is −12.15 eV, and the next band begins 5.55 eV above that."]}, "run_times": {"this_property": ["Our DFT code, r²SCAN+rVV10 single point with density of states (16 atoms, 4×4×4 k-mesh, 8×8×8 k-mesh for the density of states): 21 s on 16 vCPUs (AMD EPYC)."]}}